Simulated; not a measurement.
{"material": "amorphous Hf₅₅Nb₄₅ oxide", "nominal_atomic_percent": {"Hf": 17.05, "Nb": 13.95, "O": 68.99}, "how_its_cells_were_made": "The learned potential PET-MAD-S 1.6 cooled 6 melts of about 100 atoms (starting temperature 4300 to 4400 K) at 94 to 98 K/ps, with its pressure corrected to DFT's, to 45% of their starting temperature, and then to 300 K in a few ps. VASP, in r²SCAN+rVV10 without spin, then relaxed each glass's atoms and volume at 0 K. Springs kept the hot anions from pairing. So fast a quench leaves more disorder than a real glass has, and the composition may really crystallise or unmix.", "cell": "Number 2 of 6. One cell's values scatter about the glass's.", "atoms_in_the_cell": {"Hf": 17, "Nb": 14, "O": 69}, "structure": {"method": "A learned potential's quench, last relaxed in r²SCAN+rVV10 by our DFT code.", "cubic_cell_side_angstrom": 10.765, "positions_angstrom": {"Hf": [[2.0, 10.09, 2.57], [1.7, 9.22, 10.25], [4.64, 1.18, 3.29], [9.5, 9.72, 7.56], [7.29, 7.53, 3.52], [8.21, 3.83, 10.62], [7.88, 1.93, 7.92], [9.27, 2.49, 4.89], [4.63, 7.59, 8.32], [9.07, 4.92, 2.83], [2.54, 6.68, 2.3], [5.24, 4.23, 2.36], [10.5, 8.34, 4.27], [5.98, 6.71, 0.54], [5.09, 3.95, 9.53], [10.05, 4.41, 7.87], [2.82, 1.9, 0.11]], "Nb": [[4.25, 8.55, 4.96], [6.47, 4.45, 5.94], [2.86, 3.3, 7.35], [1.74, 5.69, 5.64], [7.61, 1.38, 1.75], [4.76, 0.29, 8.76], [4.9, 9.6, 1.13], [2.2, 5.84, 9.52], [9.49, 6.84, 10.3], [1.72, 3.05, 3.55], [10.27, 0.86, 10.19], [7.39, 10.45, 5.03], [8.0, 7.18, 6.97], [1.65, 0.44, 5.64]], "O": [[9.16, 7.88, 8.55], [4.46, 9.51, 7.8], [10.55, 3.7, 3.53], [8.27, 1.12, 3.79], [7.14, 1.96, 0.09], [4.41, 5.98, 1.68], [9.28, 0.64, 1.01], [2.95, 0.01, 9.76], [6.38, 4.68, 0.3], [9.33, 6.87, 3.4], [0.2, 7.87, 0.0], [7.03, 5.78, 2.47], [2.54, 3.79, 5.48], [4.31, 3.24, 0.57], [0.06, 5.21, 6.13], [6.57, 7.14, 8.17], [3.76, 3.13, 3.21], [7.91, 7.42, 0.27], [1.04, 10.59, 0.89], [5.09, 8.3, 10.4], [8.77, 0.33, 8.89], [3.02, 8.73, 1.12], [9.44, 2.82, 6.87], [4.38, 7.32, 6.36], [7.05, 6.64, 5.31], [1.18, 8.14, 2.73], [8.68, 0.55, 6.22], [8.2, 4.16, 4.48], [2.63, 7.72, 9.11], [9.66, 8.06, 6.12], [4.04, 9.8, 3.17], [1.34, 7.44, 5.24], [7.04, 2.72, 6.12], [8.48, 9.23, 3.91], [6.95, 3.46, 8.84], [1.67, 2.59, 1.79], [1.99, 5.81, 0.56], [2.9, 4.08, 9.32], [1.89, 5.21, 3.53], [8.49, 3.2, 1.81], [5.5, 4.57, 4.43], [9.52, 5.32, 0.85], [5.75, 0.6, 4.88], [3.77, 7.23, 3.82], [0.57, 10.19, 4.06], [2.86, 1.45, 6.73], [2.56, 1.08, 3.84], [0.58, 1.96, 4.94], [0.97, 1.95, 10.06], [5.55, 10.71, 10.41], [4.93, 4.2, 7.25], [6.22, 0.83, 7.81], [7.55, 9.21, 6.66], [0.42, 5.75, 9.05], [6.15, 2.46, 2.65], [8.79, 5.29, 9.28], [8.24, 5.26, 6.92], [2.57, 5.6, 7.33], [4.59, 5.94, 9.62], [1.1, 3.33, 7.73], [4.06, 2.15, 8.92], [0.42, 10.41, 6.73], [0.15, 10.05, 9.22], [5.99, 8.23, 1.99], [9.42, 2.68, 9.44], [6.08, 8.88, 4.59], [6.22, 0.04, 2.13], [3.67, 0.6, 1.46], [2.89, 9.75, 5.5]]}}, "density": {"method": "The volume that VASP's r²SCAN+rVV10 gave after the learned potential's quench.", "known_error": "It was 4% from the measured density (root mean square) in 45 oxide glasses and dense films.", "g_per_cm3": 7.24}, "thermal_conductivity": {"method": "Calculated by the harmonic theory of Allen and Feldman, in r²SCAN+rVV10 without spin, by our plane-wave PAW DFT code. That relaxed the cell's atoms again at its volume, to 0.003 eV/Å, and found its force constants by perturbation theory, at 500 eV and Γ. They were interpolated to 4×4×4 wavevectors, with the long-ranged forces of the Born charges. A mode's diffusivity sums its couplings to the others by the heat flux, and we gave that sum's delta function a Gaussian's standard deviation of 1.1 meV, which is four spacings of the lower half of the modes. The modes have Bose–Einstein statistics, and the structure is frozen at every temperature. Anharmonicity, the long free paths of sound waves, any electrons' heat and a film's interfaces are left out.", "known_error": "It usually reads low, and it failed its check on films. For about 55 bulk oxide glasses at room temperature, it gave a median 0.8 of the measured value, and 0.65 to 1.1 for eight in ten. About a quarter of those were measured as diffusivities, which we multiplied by our own heat capacities. For 19 oxide and nitride films the median was 0.8 too, but that range was 0.5 to 1.6, and it predicted the changes between one laboratory's films no better than assuming none. In–Zn and In–Ga–Zn oxides read 0.45 to 0.75, and no oxide of Hf or Zr could be checked. Other temperatures are nearly unchecked, and the cold values can be much lower still, as Si₃N₄'s was at 100 K.", "at_300_k_w_per_m_k": 0.873, "along_x_y_and_z_at_300_k_w_per_m_k": [0.875, 0.921, 0.824], "by_temperature_w_per_m_k": {"100 K": 0.406, "150 K": 0.576, "200 K": 0.705, "250 K": 0.802, "300 K": 0.873, "400 K": 0.965, "500 K": 1.02, "600 K": 1.05}}, "dielectric_response": {"method": "Perturbation theory in r²SCAN+rVV10 by our DFT code, on a shifted 2×2×2 mesh, with the ions' part from the harmonic modes at Γ. One soft mode can dominate that part in a cell.", "known_error": "These weren't themselves checked against measurements. In 356 oxide cells both constants were a median 2% above those of a method in VASP, whose static constant erred by about 25% against measured oxides. That one was 1.6 to 1.8 times too high for five of nine films with much La or Zr, and only 0.4 to 0.6 of the four highest measured constants, those of Nb₂O₅, SrTa₂O₆, LaLuO₃ and a bismuth borate.", "electronic_dielectric_constant": 4.79, "static_dielectric_constant": 25.1, "mean_born_charges_e": {"Hf": 5.38, "Nb": 6.1, "O": -2.56}}, "run_times": ["r²SCAN+rVV10 relaxation, perturbation theory with a field and Allen–Feldman sums in our DFT code (100 atoms): 707 s on 16 vCPUs (AMD EPYC)."]}